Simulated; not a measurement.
{"formula": "Ba3Gd2O5Br2", "space_group": "I4/mmm", "property": "electric field gradients and quadrupole couplings", "method": {"name": "r²SCAN", "program": "our DFT code", "known_error": "In our tests on 74 crystals, none a known magnet or with a U, 83 quadrupole couplings lay typically 10% from the measured ones, but small ones can be far off, and in four salts with nearly degenerate d orbitals Fe's Mössbauer splittings were mostly 1.6 to 3 times too large."}, "notes": ["The gradients are for atoms at rest. Vzz is the tensor's principal value of largest size. A coupling is the size of eQVzz/h, for the isotope's tabulated quadrupole moment Q (Stone, IAEA, INDC(NDS)-0833, 2021). A site's number counts its element's sites in the structure's order.", "Spin–orbit coupling is left out, which can move the gradients at and beside Gd. In our tests it moved some heavy elements' by next to nothing, and Bi's in Bi₂Se₃ by over half.", "The gradient at Gd is less sure than the known error says: in our tests on three metals, Gd's was 0.4 to 1.6 times the measured one.", "The gradients are those of the magnetic state, whose order, uneven filling of the orbitals or slight distortion can give a site a gradient or an asymmetry that the structure's symmetry forbids. Where it makes a site's atoms differ, the largest is given. An NQR line leaves out the hyperfine field of that order, which would split it.", "The remaining notes are on the crystal's structure and ground state.", "The gap in r²SCAN is typically 20 to 30% too narrow, by our tests.", "r²SCAN can choose the wrong magnetic order, or give one to a crystal that really has none."], "structure": {"cell": {"a": 4.494, "c": 25.901}, "sites": [["Ba", "2a", 0, 0, 0], ["Ba", "4e", 0, 0, 0.1564], ["Gd", "4e", 0, 0, 0.4166], ["O", "2b", 0, 0, 0.5], ["O", "8g", 0, 0.5, 0.0943], ["Br", "4e", 0, 0, 0.2944]], "relaxed_in": "r²SCAN", "starting_structure": "a calculated one, made by putting other elements into a structure from the Materials Project or the Crystallography Open Database and relaxing it with the learned potential PET-OMat"}, "values": {"sites": {"Ba1": {"Vzz_1e21_V_per_m2": 1.45, "asymmetry": 0.0, "isotope": "137Ba", "quadrupole_coupling_size_MHz": 8.28, "highest_NQR_line_MHz": 4.14}, "Ba2": {"Vzz_1e21_V_per_m2": 1.69, "asymmetry": 0.0, "isotope": "137Ba", "quadrupole_coupling_size_MHz": 9.67, "highest_NQR_line_MHz": 4.84}, "Gd": {"Vzz_1e21_V_per_m2": 24.6, "asymmetry": 0.0, "isotope": "155Gd", "quadrupole_coupling_size_MHz": 754, "highest_NQR_line_MHz": 377}, "O1": {"Vzz_1e21_V_per_m2": -3.87, "asymmetry": 0.0, "isotope": "17O", "quadrupole_coupling_size_MHz": 2.4, "highest_NQR_line_MHz": 0.719}, "O2": {"Vzz_1e21_V_per_m2": -3.44, "asymmetry": 0.4, "isotope": "17O", "quadrupole_coupling_size_MHz": 2.13, "highest_NQR_line_MHz": 0.62}, "Br": {"Vzz_1e21_V_per_m2": 2.62, "asymmetry": 0.0, "Vzz_axis": "along c (towards a neighbouring Gd)", "isotope": "79Br", "quadrupole_coupling_size_MHz": 19.6, "highest_NQR_line_MHz": 9.79}}}, "ground_state": {"method": "r²SCAN", "program": "our DFT code", "energy_above_hull_meV_per_atom": 24, "magnetic_order": "antiferromagnetic"}, "repeats": [{"of": "a calculation of field gradients", "report": ["Electric field gradients at Br, by VASP in r²SCAN, for the crystal at rest. Vzz is the tensor's principal value of largest size, in 10²¹ V/m², and η its asymmetry. C_Q is the size of eQVzz/h, for ⁷⁹Br, which has spin 3/2 and Q = +308.7 mb. Every atom is held where it was in our DFT code's calculation of the field gradients.", "Br: Vzz = +2.60 along c (towards a neighbouring Gd) and η = 0, so ⁷⁹Br has C_Q = 19.4 MHz and its NQR line at 9.70 MHz.", "Vzz at other sites: Ba1 +1.44, Ba2 +1.69, Gd +23.6, O1 −3.99, O2 −3.52.", "Spin–orbit coupling is left out, which can move the gradients at and beside Gd.", "In our tests in r²SCAN, gradients of over 10²¹ V/m² differed between the two codes by 2.5% in the median, and by 14% or more at one site in ten.", "The number of sites follows from the structure, which the repeat holds, so it isn't checked."]}], "notes_on_the_results": {"notes": ["By Löwdin's projections, Br's p orbital along the axis of Vzz holds 1.79 electrons, and the two across it 1.81 each on average. These counts move charge from anions to cations, so they compare only between sites with like neighbours, and to about 0.03 electron. In our tests an imbalance of under 0.2 electron followed the gradient poorly."]}, "run_times": {"this_property": ["Our DFT code, r²SCAN single point with electric field gradients (24 atoms, 72 k-points, spin-polarised): 57 s on 16 vCPUs (Intel Xeon).", "Our DFT code, r²SCAN single point (24 atoms, 72 k-points, spin-polarised): 61 s on 16 vCPUs (Intel Xeon).", "Together these used 31 vCPU-minutes."]}}